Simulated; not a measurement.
{"formula": "Tb3SbO7", "space_group": "Cmcm", "property": "dielectric response", "method": {"name": "r²SCAN perturbation theory, at 0 K", "program": "our DFT code", "known_error": "In our tests against measurements, in r²SCAN, electronic permittivities of main-group and closed-shell compounds were typically 4% too high (65 crystals), and static ones from 20 to 40 were 16% off (20, mostly measured at room temperature); in oxides with 4f in the core, three electronic ones were within 7%."}, "notes": ["The indices and the reflectance, at normal incidence, hold well below the gap and above the vibrations, and the polarisability is by Clausius and Mossotti's relation. A single permittivity is a mean over directions, and the single index and the reflectance follow from the mean electronic permittivity. The principal indices are listed lowest first, and the birefringence is their spread.", "Tensors have x along a and y in the plane of a and b, and a Born tensor is that of the atom at its site's listed position, with a row for each direction of the field. An element's sites are numbered in the structure's order.", "The listed frequencies are harmonic, at Γ and transverse, with each degenerate set given once. Stability away from Γ wasn't calculated.", "The values leave out spin–orbit coupling.", "The remaining notes are on the crystal's structure and ground state.", "Tb is calculated as trivalent, with its 4f electrons held in the core, so their moment and levels are left out. Its PAW file is pslibrary's, regenerated with an added f projector that was set by agreement with VASP.", "Tb's filled 4f level can really lie above the anions' bands, and narrow the gap greatly.", "The gap in r²SCAN is usually too narrow, unless a real 4f level lies inside it.", "The ground state's values with spin–orbit coupling are our DFT code's without it, plus the changes that VASP finds in r²SCAN, since our DFT code can't add it with our PAW files that hold 4f electrons in the core."], "caution": "The crystal's structure or ground state is in some doubt; see the notes after the results.", "values": {"static_permittivity": 30.6, "electronic_permittivity": 3.99, "ionic_permittivity": 26.6, "refractive_index": 2.0, "principal_refractive_indices": [1.993, 1.997, 2.001], "birefringence": 0.008, "reflectance_below_the_gap": 0.111, "electronic_polarisability_Å3_per_formula_unit": 17.5, "static_permittivity_tensor": [[59.2, 0, 0], [0, 16.2, 0], [0, 0, 16.5]], "electronic_permittivity_tensor": [[3.99, 0, 0], [0, 4.0, 0], [0, 0, 3.97]], "born_charges_e": [{"site": "Tb1", "mean": 3.96, "tensor": [[3.72, 0, 0], [0, 3.75, 0.14], [0, 0.05, 4.42]]}, {"site": "Tb2", "mean": 3.88, "tensor": [[3.79, 0.21, 0], [0.33, 4.08, 0], [0, 0, 3.78]]}, {"site": "Sb", "mean": 4.81, "tensor": [[4.94, 0, 0], [0, 4.74, -0.35], [0, -0.71, 4.75]]}, {"site": "O1", "mean": -2.66, "tensor": [[-2.75, 0, 0], [0, -2.78, 0], [0, 0, -2.46]]}, {"site": "O2", "mean": -2.25, "tensor": [[-1.71, 0, 0], [0, -2.04, 0], [0, 0, -2.99]]}, {"site": "O3", "mean": -2.63, "tensor": [[-2.85, 0, 0], [0, -2.46, 0], [0, 0, -2.58]]}, {"site": "O4", "mean": -2.25, "tensor": [[-2.23, 0.41, -0.1], [0.39, -2.34, 0.14], [-0.17, 0.22, -2.18]]}], "infrared_active_frequencies_cm-1": [36, 87, 94, 123, 129, 152, 164, 169, 170, 190, 222, 243, 266, 270, 287, 293, 306, 347, 349, 369, 389, 431, 462, 472, 509, 535, 596, 642, 669, 732], "permittivity_that_each_adds": [14.9, 0.33, 0.44, 0.01, 0.49, 0.25, 0.07, 0.67, 1.44, 0.51, 0.08, 0.52, 0.07, 2.25, 1.23, 0.04, 0.56, 0.13, 0.7, 0.49, 0.63, 0.24, 0.04, 0.07, 0.07, 0.06, 0.09, 0.15, 0.09, 0.04], "other_optical_frequencies_cm-1": [30, 92, 104, 124, 135, 137, 162, 177, 182, 183, 187, 248, 308, 324, 334, 338, 361, 362, 382, 385, 388, 408, 452, 471, 475, 507, 545, 609, 628, 650, 678, 723, 787], "highest_polar_longitudinal_frequency_cm-1": 757}, "structure": {"cell": {"a": 7.447, "b": 10.536, "c": 7.49}, "sites": [["Tb", "4a", 0, 0, 0], ["Tb", "8g", 0.2338, 0.2663, 0.25], ["Sb", "4b", 0, 0.5, 0], ["O", "4c", 0, 0.1365, 0.25], ["O", "4c", 0, 0.4324, 0.25], ["O", "4c", 0, 0.8701, 0.25], ["O", "16h", 0.1955, 0.3759, 0.5299]], "relaxed_in": "r²SCAN", "starting_structure": "a calculated one from the Materials Project"}, "ground_state": {"method": "r²SCAN", "program": "our DFT code", "energy_above_hull_meV_per_atom": 0, "magnetic_order_without_4f_moments": "none"}, "notes_on_the_results": {"notes": ["Of the 26.6 that the ions add to the mean permittivity, 14.9 comes from the vibration at 36 cm⁻¹ (kinetic energy 85% Tb) and 2.25 from that at 270 cm⁻¹ (88% O). The polar vibrations' mean frequency, weighted by what each adds and taken over inverse squares, is 47 cm⁻¹.", "The lowest optical vibration's kinetic energy is 95% Tb, and the highest one's 100% O.", "The structure's symmetry forbids piezoelectricity.", "The remaining notes are on the crystal's structure and ground state.", "Learned potentials relaxed some other structures of this formula and put them higher, and DFT didn't calculate them, so one may still be lower."]}, "run_times": {"this_property": ["Our DFT code, r²SCAN DFPT Γ-point phonons, permittivity and Born charges with their ground state (22 atoms, 36 k-points, 144-point k-mesh for the field's response in a reduced basis): 8.4 min on 16 vCPUs (Intel Xeon)."]}}